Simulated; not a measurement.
{"formula": "La2CoRuGe2", "space_group": "P-4m2", "property": "relaxed structure and formation energy", "method": {"name": "r²SCAN", "program": "dft", "known_error": "On magnetic metals in our tests, it missed measured formation enthalpies by 0.08 eV per atom and volumes by 2% on average. Its competing phases and elements may have used any of our builds. Put on one zero, their energies agreed within 0.13 meV per atom in nine of ten, but about one magnetic run in fifty ended in another state."}, "notes": ["A learned potential took the relaxation's first steps, and DFT finished it. No distortion of lower symmetry was looked for, except any that an order of spins or orbitals brings, so the crystal may be unstable against one.", "The hull is built from a list of measured and predicted phases of these elements, in the same method. Most of those were relaxed by a learned potential and then loosely by DFT, which in a few left the potential's cell as it was.", "In our tests the cohesive energies of 22 transition metals missed by 0.4 eV per atom on average, and a compound carries its elements' errors in proportion.", "The states at the Fermi level are averaged over about 0.1 eV.", "Our list of phases has no other structure of this formula, so none was compared.", "r²SCAN puts the magnetic metals Cr, Fe and Co too low in energy beside many of their compounds, so one that has been made can seem unstable, most of all where that element is among its competing phases. In our tests, the formation energies of CoSb, Co₂P, Zr₂Co, HfCo₂, FeGe, FeSi and Cr₃Si lay about 0.1 to 0.2 eV per atom above measured ones, but those of Pt's alloys with Cr or Fe (CrPt₃, FePt, FePt₃ and Fe₃Pt) lay about as far below."], "caution": "Some of these results are doubtful; see the notes after them.", "structure": {"cell": {"a": 4.212, "c": 7.21}, "sites": [["La", "2g", 0, 0.5, 0.3079], ["Co", "1a", 0, 0, 0], ["Ru", "1b", 0.5, 0.5, 0], ["Ge", "2g", 0, 0.5, 0.8204]], "relaxed_in": "r²SCAN", "before_relaxation": {"source": "a calculated one from the Open Quantum Materials Database", "space_group": "P-4m2", "cell": {"a": 4.231, "c": 7.163}, "sites": [["La", "2g", 0, 0.5, 0.312], ["Co", "1a", 0, 0, 0], ["Ru", "1b", 0.5, 0.5, 0], ["Ge", "2g", 0, 0.5, 0.8152]]}}, "values": {"formation_energy_eV_per_atom": -0.641, "energy_above_hull_meV_per_atom": 66, "cohesive_energy_eV_per_atom": 5.08, "band_gap_eV": 0.0, "states_at_fermi_level_per_eV_per_atom": 0.47, "unenhanced_sommerfeld_coefficient_mJ_per_K2_per_mol_of_atoms": 1.11, "density_g_per_cm3": 7.57, "volume_Å3_per_atom": 21.32, "magnetic_order": "antiferromagnetic", "kind_of_order_is_decided_in_this_method": false, "net_moment_μB_per_formula_unit": 0.0, "dimensions_of_bonding": 3, "is_polar": false, "nearest_neighbours_Å": {"Co–Ge": 2.47, "Ru–Ge": 2.47, "La–Co": 3.06}, "neighbours": {"La": "2 Co at 3.06 Å, 2 Ru at 3.06 Å and 6 Ge (4 at 3.12, 1 at 3.52 and 1 at 3.69 Å)", "Co": "4 Ge at 2.47 Å, 4 Ru at 2.98 Å and 4 La at 3.06 Å", "Ru": "4 Ge at 2.47 Å, 4 Co at 2.98 Å and 4 La at 3.06 Å", "Ge": "2 Co at 2.47 Å, 2 Ru at 2.47 Å and 6 La (4 at 3.12, 1 at 3.52 and 1 at 3.69 Å)"}, "shortest_distances_of_other_pairs_Å": {"Ge–Ge": 3.95}, "lowest_mixture_of_other_formulas": [{"formula": "La4Ge3", "space_group": "I-43d", "share_of_atoms": 0.389, "formation_energy_eV_per_atom": -0.974, "structure_is_by_analogy": true}, {"formula": "LaRu2Ge2", "space_group": "I4/mmm", "share_of_atoms": 0.278, "formation_energy_eV_per_atom": -0.738, "structure_is_from": "the Materials Project"}, {"formula": "LaRuGe", "space_group": "P4/nmm", "share_of_atoms": 0.167, "formation_energy_eV_per_atom": -0.743, "structure_is_from": "the Materials Project"}, {"formula": "Co", "share_of_atoms": 0.167}], "energy_above_that_mixture_meV_per_atom": 66}, "notes_on_the_results": {"notes": ["The strongest bonds, judged by their lengths, form a three-dimensional network, which would be layers without the La–Ge bonds of 3.69 Å or more.", "The formation energy is relative to double hcp La, ferromagnetic fcc Co (lower in r²SCAN than its usual form), hcp Ru and diamond Ge.", "The magnetic order is undecided, since the lowest states are too close to rank with confidence. Only some starts reach its moments, and DFT often gives such a metal moments that the real one lacks, so this one's may not be real."]}, "run_times": {"relaxation_and_ground_state": ["The learned potential PET-OMat, first guess at the structure, which DFT may not use (6 atoms): 15 s on 4 vCPUs (AMD EPYC).", "r²SCAN single point, 14 runs: from 9 s (6 atoms, 400 k-points, light settings) to 41 s (12 atoms, 200 k-points, spin-polarised, light settings) on 4 vCPUs (AMD EPYC), summing to 4.9 min.", "r²SCAN single point, 3 runs (12 atoms, spin-polarised): from 27 s (250 k-points, light settings) to 84 s (432 k-points) on 16 vCPUs (AMD EPYC), summing to 2.3 min.", "r²SCAN relaxation, 2 runs (6 atoms, 294 k-points): 14 s (2 steps) and 23 s (6 steps) on 4 vCPUs (AMD EPYC).", "r²SCAN single point with band energies (12 atoms, 432 k-points, bands at 163 k-points, spin-polarised): 95 s on 16 vCPUs (AMD EPYC).", "Together these used 86 vCPU-minutes."]}}